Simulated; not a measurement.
{"formula": "CaBiO3", "space_group": "P2_1/c", "property": "surface energy and band edges", "of": {"face": "(1 0 -1)", "termination": "O, with O at 0.71 Å beneath it as cut"}, "method": {"name": "r²SCAN on a slab", "program": "dft"}, "notes": ["The cut isn't flat, but goes round some atoms.", "The cut breaks 16.0 Ca–O (2.33 to 2.91 Å) and 8.0 Bi–O (2.29 to 2.34 Å) bonds per nm², for the two new faces together.", "The slab is bare and stoichiometric. A learned potential (PET-OMat) chose its cut and starting positions, from which r²SCAN relaxed it, with its middle held.", "The values leave out spin–orbit coupling.", "The remaining notes are on the crystal's structure and ground state.", "With spin–orbit coupling a gap in r²SCAN is usually too narrow, so it needn't be nearer the real one than the gap without."], "caution": "Some of these results are doubtful; see the notes after them.", "values": {"surface_energy_J_per_m2": null, "ionisation_energy_eV": null, "electron_affinity_eV": null}, "structure": {"cell": {"a": 5.744, "b": 6.015, "c": 10.08, "beta": 124.4}, "sites": [["Ca", "4e", 0.2279, 0.0565, 0.7443], ["Bi", "2a", 0, 0, 0], ["Bi", "2d", 0.5, 0, 0.5], ["O", "4e", 0.1396, 0.1805, 0.4396], ["O", "4e", 0.2457, 0.7087, 0.4212], ["O", "4e", 0.397, 0.0693, 0.265]], "relaxed_in": "r²SCAN", "starting_structure": "a calculated one from the Materials Project", "slab": {"atoms": 60, "thickness_A": 17.2, "surface_cell": {"a": 6.01, "b": 8.32, "gamma": 90.0}}}, "ground_state": {"method": "r²SCAN", "program": "dft", "energy_above_hull_meV_per_atom": 20, "magnetic_order": "none"}, "notes_on_the_results": {"notes": ["More than 3.5 Å below the face, neighbouring atoms move 0.8 Å against each other as the slab relaxes, so it may no longer be a piece of this crystal. So its figures are unreliable, and none is given as a value.", "The remaining notes are on the crystal's structure and ground state.", "The crystal lies 20 meV per atom above another structure of this formula, one from OQMD in space group R3.", "At its size, the gap in r²SCAN is typically 20 to 40% too narrow, by our tests, and can be under half the real one."], "on_the_method": {"known_error": "None applies, since it gives no value."}}, "run_times": {"this_property": ["The learned potential PET-OMat, first guess at the structure, which DFT may not use (20 atoms): 12 s on 4 vCPUs (AMD EPYC).", "The learned potential PET-OMat, screening and relaxations of candidate slabs, 4 runs (at most 128 atoms): from 1.8 min (1 face) to 13 min (15 faces) on 16 vCPUs, summing to 21 min.", "r²SCAN relaxation in a fixed cell, 8 runs (cell with vacuum): from 24 s (40 atoms, 6 k-points, 9 steps) to 93 s (60 atoms, 12 k-points, 12 steps) on 16 vCPUs (AMD EPYC), summing to 6.7 min.", "r²SCAN single point, 12 runs: from 8 s (20 atoms, 120 k-points) to 58 s (60 atoms, 20 k-points, cell with vacuum) on 16 vCPUs (AMD EPYC), summing to 5.9 min.", "r²SCAN single point, 5 runs: from 13 s (20 atoms, 48 k-points) to 42 s (40 atoms, 6 k-points, cell with vacuum) on 4 vCPUs (AMD EPYC), summing to 2.1 min.", "r²SCAN single point with band energies, 4 runs (60 atoms, cell with vacuum): from 60 s (12 k-points, bands at 16 k-points) to 1.8 min (25 k-points, bands at 29 k-points) on 16 vCPUs (AMD EPYC), summing to 5.3 min.", "r²SCAN single point with band energies, 2 runs (20 atoms, bands at 1 k-point): 10 s (24 k-points) and 13 s (60 k-points) on 4 vCPUs (AMD EPYC).", "HSE06 single point with band energies (20 atoms, 60 k-points, bands at 7 k-points): 44 s on 16 vCPUs (AMD EPYC).", "HSE06 single point, 3 runs (40 atoms, cell with vacuum): from 43 s (4 k-points) to 1.9 min (6 k-points) on 16 vCPUs (AMD EPYC), summing to 4.2 min.", "Together these used 12 vCPU-hours.", "These runs were for 4 cuts of its faces together."]}}